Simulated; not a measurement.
{"formula": "BiAlSe3", "space_group": "Ama2", "property": "band gap under pressure", "method": {"name": "r²SCAN+rVV10, from cells of slightly less and more volume with the shape and atoms relaxed, at 0 K", "program": "dft", "known_error": "In our tests of r²SCAN on nine mostly stiff crystals without moments, the gap's dE/d ln V was on average 1.0 eV from the measured one and its dE/dP 7 meV per GPa, though a soft crystal's error per GPa can be many times that."}, "notes": ["Its molecules, chains or layers are only weakly bound to one another, so the modulus, and any slope per GPa, is rough.", "The slopes leave out spin–orbit coupling, which can change them.", "The remaining notes are on the crystal's structure and ground state.", "Without spin–orbit coupling, the gap in r²SCAN+rVV10 of a compound of Pb, Bi or Po can be far wider than the real one, as it is in PbTe and Bi₂Te₃.", "With spin–orbit coupling a gap in r²SCAN+rVV10 is usually too narrow, so it needn't be nearer the real one than the gap without."], "caution": "Some of these results are doubtful; see the notes after them.", "values": {"gap_slope_with_pressure_meV_per_GPa": -71.1, "gap_slope_with_log_volume_eV": 1.53, "least_direct_gap_slope_with_log_volume_eV": 4.16, "hydrostatic_bulk_modulus_GPa": 21.5}, "structure": {"cell": {"a": 4.016, "b": 22.27, "c": 6.526}, "sites": [["Bi", "4b", 0.25, 0.1628, 0], ["Al", "4b", 0.25, 0.3827, 0.0562], ["Se", "4b", 0.25, 0.0699, 0.7061], ["Se", "4b", 0.25, 0.286, 0.2143], ["Se", "4b", 0.25, 0.4079, 0.7059]], "relaxed_in": "r²SCAN+rVV10", "starting_structure": "a calculated one from the Alexandria database"}, "ground_state": {"method": "r²SCAN+rVV10", "program": "dft", "energy_above_hull_meV_per_atom": 32, "band_gap_eV": 1.92, "band_gap_with_spin_orbit_eV": 1.32, "magnetic_order": "none"}, "notes_on_the_results": {"notes": ["With 2% less and more volume (steps of 0.02 in ln V), and the shape and atoms relaxed, the pressure changes by +0.48 and −0.38 GPa, which is a bulk modulus of 21.5 GPa. Each 1% of volume changes a by 0.11%, b by 0.62% and c by 0.26%.", "The r²SCAN+rVV10 gap changes by −29 meV when squeezed and by +32 meV when stretched, so dE/d ln V is 1.53 eV and dE/dP is −71.1 meV per GPa.", "The least direct gap changes by −82 meV when squeezed and by +85 meV when stretched, so its dE/d ln V is 4.16 eV and its dE/dP is −193.5 meV per GPa.", "In this method a strain lowers the structure's energy, so it is mechanically unstable, and these results are for it with its symmetry kept."]}, "run_times": {"this_property": ["r²SCAN+rVV10 relaxation in a fixed cell, 8 runs (10 atoms, 144 k-points): from 24 s (3 steps) to 49 s (8 steps) on 16 vCPUs (AMD EPYC), summing to 4.8 min.", "r²SCAN+rVV10 single point with band energies, 3 runs (10 atoms, 36 k-points): from 22 s (bands at 32 k-points) to 23 s (bands at 40 k-points) on 4 vCPUs (AMD EPYC), summing to 67 s.", "Together these used 80 vCPU-minutes."]}}